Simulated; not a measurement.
{"formula": "Fe2OF3", "space_group": "Amm2", "property": "electronic permittivity and Born charges", "method": {"name": "HSE06 perturbation theory, with the ions held, on the structure from r²SCAN+U (U = 2.5 eV on Fe), in its magnetic order", "program": "dft", "known_error": "In our tests of HSE06 on 15 magnetic insulators, beside four in which it gave no value or didn't finish, the electronic permittivity was typically 6% from the measured one, and no crystal's mean error was much over 10%, except in two compounds of Eu, whose values were 20 and 51% too high."}, "notes": ["The indices and the reflectance, at normal incidence, hold well below the gap and above the vibrations, and the polarisability is by Clausius and Mossotti's relation. A single permittivity is a mean over directions, and the single index and the reflectance follow from the mean electronic permittivity. The principal indices are listed lowest first, and the birefringence is their spread.", "Tensors have x along a and y in the plane of a and b, and a Born tensor is that of the atom at its site's listed position, with a row for each direction of the field. An element's sites are numbered in the structure's order.", "The structure's stability wasn't tested in HSE06.", "The remaining notes are on the crystal's structure and ground state.", "In our tests on five chlorides and bromides, the gap in r²SCAN with a U was up to 1.5 eV too narrow. We have tested no fluoride, whose gap may be several eV too narrow.", "r²SCAN+U can choose the wrong magnetic order, or give one to a crystal that really has none."], "caution": "Some of these results are doubtful; see the notes after them.", "structure": {"cell": {"a": 3.099, "b": 6.84, "c": 6.568}, "sites": [["Fe", "2a", 0, 0, 0], ["Fe", "2b", 0.5, 0, 0.4594], ["O", "2a", 0, 0, 0.2927], ["F", "2a", 0, 0, 0.6869], ["F", "4e", 0.5, 0.2115, 0.9887]], "relaxed_in": "r²SCAN+U (U = 2.5 eV on Fe)", "starting_structure": "a calculated one from the Alexandria database"}, "values": {"electronic_permittivity": 3.35, "refractive_index": 1.83, "principal_refractive_indices": [1.711, 1.783, 1.986], "birefringence": 0.275, "reflectance_below_the_gap": 0.086, "electronic_polarisability_Å3_per_formula_unit": 7.3, "electronic_permittivity_tensor": [[3.94, 0, 0], [0, 2.93, 0], [0, 0, 3.18]], "born_charges_e": [{"site": "Fe1", "mean": 2.38, "tensor": [[2.2, 0, 0], [0, 2.17, 0], [0, 0, 2.77]]}, {"site": "Fe2", "mean": 3.64, "tensor": [[5.0, 0, 0], [0, 3.33, 0], [0, 0, 2.59]]}, {"site": "O", "mean": -2.13, "tensor": [[-3.45, 0, 0], [0, -0.99, 0], [0, 0, -1.94]]}, {"site": "F1", "mean": -1.34, "tensor": [[-1.4, 0, 0], [0, -0.7, 0], [0, 0, -1.93]]}, {"site": "F2", "mean": -1.27, "tensor": [[-1.17, 0, 0], [0, -1.91, 0.13], [0, 0.36, -0.74]]}]}, "ground_state": {"method": "r²SCAN+U", "program": "dft", "energy_above_hull_meV_per_atom": 29, "magnetic_order": "ferrimagnetic"}, "notes_on_the_results": {"notes": ["Where the gap without exact exchange is narrow or closed, as it is here, HSE06's electronic permittivity can be far off.", "The remaining notes are on the crystal's structure and ground state.", "In rougher runs, whose k-points may differ, another magnetic order lies only 2.9 meV per Fe above the one that is given, and has a gap in r²SCAN+U that is about 0.5 eV wider."]}, "run_times": {"this_property": ["HSE06 single point (6 atoms, 64 k-points, spin-polarised): 76 s on 16 vCPUs (AMD EPYC).", "HSE06 DFPT permittivity and Born charges with their ground state (6 atoms, 64 k-points, further k-points of its own for the field's response, spin-polarised): 76 s on 16 vCPUs (AMD EPYC).", "Together these used 41 vCPU-minutes."]}}